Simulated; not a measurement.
{"formula": "Ca2Pt5Cu2In", "space_group": "P4/mbm", "property": "electric field gradients and quadrupole couplings", "method": {"name": "r²SCAN", "program": "dft", "known_error": "These runs use's own PAW data, which differ from the ground state's."}, "notes": ["The gradients are for atoms at rest. Vzz is the tensor's principal value of largest size. A coupling is the size of eQVzz/h, for the isotope's tabulated quadrupole moment Q (Stone, IAEA, INDC(NDS)-0833, 2021). A site's number counts its element's sites in the structure's order.", "Spin–orbit coupling is left out, which can move the gradients at and beside Pt and In. In our tests it moved some heavy elements' by next to nothing, and Bi's in Bi₂Se₃ by over half."], "caution": "Some of these results are doubtful; see the notes after them.", "structure": {"cell": {"a": 9.368, "c": 3.902}, "sites": [["Ca", "4g", 0.1752, 0.6752, 0], ["Pt", "2c", 0, 0.5, 0.5], ["Pt", "8j", 0.0675, 0.2099, 0.5], ["Cu", "4g", 0.3777, 0.8777, 0], ["In", "2a", 0, 0, 0]], "relaxed_in": "r²SCAN", "starting_structure": "a calculated one from the Alexandria database"}, "values": {"sites": {"Ca": {"Vzz_1e21_V_per_m2": -1.2, "asymmetry": 0.86, "isotope": "43Ca", "quadrupole_coupling_size_MHz": 1.18, "highest_NQR_line_MHz": 0.233}, "Pt1": {"Vzz_1e21_V_per_m2": -25.3, "asymmetry": 0.2, "Vzz_axis": "at right angles to c"}, "Pt2": {"Vzz_1e21_V_per_m2": -15.3, "asymmetry": 0.36, "Vzz_axis": "at right angles to c"}, "Cu": {"Vzz_1e21_V_per_m2": -5.54, "asymmetry": 0.33, "isotope": "63Cu", "quadrupole_coupling_size_MHz": 29.5, "highest_NQR_line_MHz": 15.0}, "In": {"Vzz_1e21_V_per_m2": -5.75, "asymmetry": 0.0, "isotope": "115In", "quadrupole_coupling_size_MHz": 107, "highest_NQR_line_MHz": 17.9}}}, "ground_state": {"method": "r²SCAN", "program": "dft", "energy_above_hull_meV_per_atom": 38, "magnetic_order": "none"}, "notes_on_the_results": {"notes": ["By Löwdin's projections in the DFT code, Pt1's d orbitals hold 9.13 electrons, and dxy + dx²−y² − (dxz + dyz)/2 − dz² is +0.13, with z along the axis of Vzz; Pt2's d orbitals hold 9.15 electrons, and dxy + dx²−y² − (dxz + dyz)/2 − dz² is +0.11, with z along the axis of Vzz. These counts move charge from anions to cations, so they compare only between sites with like neighbours, and to about 0.03 electron. A positive imbalance makes Vzz more positive, but uneven p orbitals, which aren't counted, often outweigh it.", "The gradient at Pt1 and Pt2 is what is left of large parts that cancel.", "At Ca, Cu and In, a coarser mesh of k-points may change the gradient by up to a quarter, or by 0.04 × 10²¹ V/m² where it is small.", "We haven't compared a gradient at Pt1 and Pt2 with measurement, so the known error doesn't cover it.", "Where the asymmetry is near 1, Vzz's sign and axis say little."]}, "run_times": {"this_property": ["r²SCAN single point with electric field gradients (20 atoms, 550 k-points): 3.0 min on 4 vCPUs (Intel Xeon).", "r²SCAN single point with electric field gradients on a coarser k-mesh as a check (20 atoms, 252 k-points): 78 s on 4 vCPUs (Intel Xeon).", "r²SCAN single point (20 atoms, 252 k-points): 38 s on 16 vCPUs (Intel Xeon).", "Together these used 27 vCPU-minutes."]}}